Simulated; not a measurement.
{"formula": "Ba2ScTaS6", "space_group": "P2_1/c", "property": "electronic permittivity and Born charges", "method": {"name": "HSE06 perturbation theory, with the ions held, on the structure from r²SCAN", "program": "dft", "known_error": "In our tests of HSE06 on 19 crystals without moments, the electronic permittivity was typically 2% from the measured one, and at worst 35% too low."}, "notes": ["The structure's stability wasn't tested in HSE06.", "The values leave out spin–orbit coupling."], "caution": "Some of these results are doubtful; see the notes after them.", "structure": {"cell": {"a": 6.964, "b": 6.979, "c": 12.07, "beta": 125.14}, "sites": [["Ba", "4e", 0.2567, 0.0372, 0.7497], ["Sc", "2a", 0, 0, 0], ["Ta", "2d", 0.5, 0, 0.5], ["S", "4e", 0.2014, 0.0016, 0.2559], ["S", "4e", 0.2531, 0.712, 0.0289], ["S", "4e", 0.3163, 0.2224, 0.0278]], "relaxed_in": "r²SCAN", "starting_structure": "a calculated one from the Open Quantum Materials Database"}, "values": {"electronic_permittivity": null, "refractive_index": null, "principal_refractive_indices": null, "birefringence": null, "reflectance_below_the_gap": null, "electronic_polarisability_Å3_per_formula_unit": null, "electronic_permittivity_tensor": null, "born_charges_e": null}, "ground_state": {"method": "r²SCAN", "program": "dft", "energy_above_hull_meV_per_atom": 19, "magnetic_order": "none"}, "notes_on_the_results": {"notes": ["Those differ slightly, which adds to the error of any difference between the runs, and can by itself fail a check.", "The numbers that follow are only as calculated, and are too unsure to count as results. The response to a field didn't converge with the k-points of our usual mesh, and no finer one was run.", "Electronic permittivity ε∞, with the ions held: 7.81 along b, and from 7.74 to 7.87 in the plane of a and c, with a mean of 7.81. Well below the gap and above the vibrations, the mean gives a refractive index of 2.795, and the birefringence is 0.024.", "Born charges in e, as means over directions: Ba +2.75, Sc +5.88, Ta +8.95, S1 −3.39 (principal values −6.06, −2.15 and −1.95), S2 −3.37 (principal values −5.97, −2.10 and −2.05), S3 −3.40 (principal values −6.06, −2.08 and −2.06).", "Where the gap without exact exchange is narrow or closed, as it is here, HSE06's electronic permittivity can be far off.", "The remaining notes are on the crystal's structure and ground state.", "At its size, the gap in r²SCAN is typically 20 to 40% too narrow, by our tests, and can be under half the real one."]}, "run_times": {"this_property": ["HSE06 single point (20 atoms, 24 k-points): 45 s on 16 vCPUs (Intel Xeon).", "HSE06 DFPT permittivity and Born charges with their ground state (20 atoms, 24 k-points): 45 min on 32 vCPUs (Intel Xeon).", "r²SCAN DFPT permittivity and Born charges with their ground state (20 atoms, 24 k-points): 2.7 min on 16 vCPUs (Intel Xeon).", "r²SCAN DFPT permittivity and Born charges with their ground state (20 atoms, 60 k-points, 120-point k-mesh for the density and further k-points of its own for the field's response): 5.1 min on 16 vCPUs (Intel Xeon).", "Together these used 26 vCPU-hours."]}}